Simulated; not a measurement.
{"formula": "RbFeTiS3", "space_group": "Cmcm", "property": "electric field gradients and quadrupole couplings", "method": {"name": "r²SCAN", "program": "dft", "known_error": "In our tests on 74 crystals, none a known magnet or with a U, 83 quadrupole couplings lay typically 10% from the measured ones, but small ones can be far off, and in four salts with nearly degenerate d orbitals Fe's Mössbauer splittings were mostly 1.6 to 3 times too large."}, "notes": ["The gradients are for atoms at rest. Vzz is the tensor's principal value of largest size. A coupling is the size of eQVzz/h, for the isotope's tabulated quadrupole moment Q (Stone, IAEA, INDC(NDS)-0833, 2021). A site's number counts its element's sites in the structure's order.", "The gradients are those of the magnetic state, whose order, uneven filling of the orbitals or slight distortion can give a site a gradient or an asymmetry that the structure's symmetry forbids. Where it makes a site's atoms differ, the largest is given. An NQR line leaves out the hyperfine field of that order, which would split it.", "The remaining notes are on the crystal's structure and ground state.", "r²SCAN's large moments can open a gap in a chalcogenide or pnictide of Fe, Co or Ni that is really a metal, as FeSe is, though a real gap may also be over twice as wide.", "r²SCAN can choose the wrong magnetic order, or give one to a crystal that really has none.", "r²SCAN puts the magnetic metals Cr, Fe and Co too low in energy beside many of their compounds, so this crystal's energy above the hull may be too high."], "caution": "Some of these results are doubtful; see the notes after them.", "structure": {"cell": {"a": 3.63, "b": 14.968, "c": 9.529}, "sites": [["Rb", "4c", 0, 0.255, 0.25], ["Fe", "4c", 0, 0.5286, 0.25], ["Ti", "4a", 0, 0, 0], ["S", "4c", 0, 0.9382, 0.25], ["S", "8f", 0, 0.3895, 0.5522]], "relaxed_in": "r²SCAN", "starting_structure": "a calculated one from the Alexandria database"}, "values": {"sites": {"Rb": {"Vzz_1e21_V_per_m2": 4.83, "asymmetry": 0.79, "isotope": "87Rb", "quadrupole_coupling_size_MHz": 15.6, "highest_NQR_line_MHz": 8.57}, "Fe": {"Vzz_1e21_V_per_m2": 3.58, "asymmetry": 0.93}, "Ti": {"Vzz_1e21_V_per_m2": -1.71, "asymmetry": 0.63, "Vzz_axis": "at 75° to its shortest bond (to S)", "isotope": "49Ti", "quadrupole_coupling_size_MHz": 10.2, "highest_NQR_line_MHz": 2.09}, "S1": {"Vzz_1e21_V_per_m2": -2.65, "asymmetry": 0.27, "isotope": "33S", "quadrupole_coupling_size_MHz": 4.45, "highest_NQR_line_MHz": 2.25}, "S2": {"Vzz_1e21_V_per_m2": -0.66, "asymmetry": 0.66, "isotope": "33S", "quadrupole_coupling_size_MHz": 1.11, "highest_NQR_line_MHz": 0.592}}}, "ground_state": {"method": "r²SCAN", "program": "dft", "energy_above_hull_meV_per_atom": 1, "magnetic_order": "antiferromagnetic"}, "notes_on_the_results": {"notes": ["Where the asymmetry is near 1, Vzz's sign and axis say little."]}, "run_times": {"this_property": ["r²SCAN single point with electric field gradients (24 atoms, 90 k-points, spin-polarised): 41 s on 16 vCPUs (Intel Xeon)."]}}